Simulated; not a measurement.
{"formula": "ScAlV2O6", "space_group": "P1", "property": "infrared spectrum", "method": {"name": "r²SCAN+U (U = 1 eV on V), from the harmonic vibrations at Γ and the Born charges, with those charges from Berry phases, and with the electronic permittivity in HSE06", "program": "dft", "known_error": "In our tests of r²SCAN on 200 measured infrared and Raman lines of 41 crystals, half of the frequencies were within 1.6% and nine in ten within 7%, soft ones worst, but no intensity was compared with a measurement; none of those tests was on a magnet."}, "notes": ["In our tests HSE06's electronic permittivity was 5% below the measured one in MnO, and 7 to 25% below PBEsol+U's in four oxides.", "By symmetry, the optical modes are 27A, seen in both Raman and infrared spectra.", "Only a few kinds of bond are examined in naming a mode's motion, so it may also stretch others.", "The lines are at their harmonic, transverse frequencies. Stability away from Γ wasn't calculated. Intensities are areas, averaged over directions and for a mole of the formula as it's written. A relative one has the largest as 100. Only the main shares of the kinetic energy are given.", "The remaining notes are on the crystal's structure and ground state.", "In our tests on oxides, the gap in r²SCAN with a U missed measured ones by 0.5 eV on average, and was about as often too wide as too narrow.", "r²SCAN+U can choose the wrong magnetic order, or give one to a crystal that really has none.", "With a U, an order of the d orbitals can distort a crystal far more than it really does."], "caution": "Some of these results are doubtful; see the notes after them.", "values": {"infrared_active_lines": 27, "strongest_line_cm-1": 477, "its_intensity_km_per_mol": 1726, "total_intensity_km_per_mol": 10143, "highest_polar_longitudinal_frequency_cm-1": 776, "lines": [{"frequency_cm-1": 219, "symmetry": "A", "relative_intensity": 2, "raman_active": true, "kinetic_energy": "V 48%, Sc 39%"}, {"frequency_cm-1": 265, "symmetry": "A", "relative_intensity": 11, "raman_active": true, "kinetic_energy": "Sc 53%, V 22%, O 21%"}, {"frequency_cm-1": 267, "symmetry": "A", "relative_intensity": 14, "raman_active": true, "kinetic_energy": "Sc 52%, O 24%, V 22%"}, {"frequency_cm-1": 287, "symmetry": "A", "relative_intensity": 8, "raman_active": true, "kinetic_energy": "O 78%"}, {"frequency_cm-1": 290, "symmetry": "A", "relative_intensity": 17, "raman_active": true, "kinetic_energy": "V 51%, O 33%"}, {"frequency_cm-1": 299, "symmetry": "A", "relative_intensity": 7, "raman_active": true, "kinetic_energy": "V 61%"}, {"frequency_cm-1": 312, "symmetry": "A", "relative_intensity": 8, "raman_active": true, "kinetic_energy": "V 76%"}, {"frequency_cm-1": 321, "symmetry": "A", "relative_intensity": 3, "raman_active": true, "kinetic_energy": "O 74%"}, {"frequency_cm-1": 333, "symmetry": "A", "relative_intensity": 54, "raman_active": true, "kinetic_energy": "O 67%, V 26%"}, {"frequency_cm-1": 349, "symmetry": "A", "relative_intensity": 30, "raman_active": true, "kinetic_energy": "O 55%, V 27%"}, {"frequency_cm-1": 364, "symmetry": "A", "relative_intensity": 11, "raman_active": true, "kinetic_energy": "O 58%, V 25%"}, {"frequency_cm-1": 388, "symmetry": "A", "relative_intensity": 37, "raman_active": true, "kinetic_energy": "O 67%, Al 23%"}, {"frequency_cm-1": 406, "symmetry": "A", "relative_intensity": 6, "raman_active": true, "kinetic_energy": "O 71%, Al 18%"}, {"frequency_cm-1": 426, "symmetry": "A", "relative_intensity": 25, "raman_active": true, "kinetic_energy": "O 45%, Al 31%, V 18%"}, {"frequency_cm-1": 439, "symmetry": "A", "relative_intensity": 8, "raman_active": true, "kinetic_energy": "O 74%", "motion": "stretches V–O"}, {"frequency_cm-1": 453, "symmetry": "A", "relative_intensity": 29, "raman_active": true, "kinetic_energy": "O 51%, Al 28%, V 17%"}, {"frequency_cm-1": 470, "symmetry": "A", "relative_intensity": 19, "raman_active": true, "kinetic_energy": "O 53%, Al 31%"}, {"frequency_cm-1": 477, "symmetry": "A", "relative_intensity": 100, "raman_active": true, "kinetic_energy": "O 71%, Al 19%", "motion": "stretches V–O and Al–O"}, {"frequency_cm-1": 485, "symmetry": "A", "relative_intensity": 69, "raman_active": true, "kinetic_energy": "O 83%", "motion": "stretches V–O"}, {"frequency_cm-1": 502, "symmetry": "A", "relative_intensity": 85, "raman_active": true, "kinetic_energy": "O 76%", "motion": "stretches V–O"}, {"frequency_cm-1": 541, "symmetry": "A", "relative_intensity": 15, "raman_active": true, "kinetic_energy": "O 93%"}, {"frequency_cm-1": 546, "symmetry": "A", "relative_intensity": 11, "raman_active": true, "kinetic_energy": "O 94%", "motion": "stretches V–O and Al–O"}, {"frequency_cm-1": 554, "symmetry": "A", "relative_intensity": 12, "raman_active": true, "kinetic_energy": "O 91%", "motion": "stretches V–O"}, {"frequency_cm-1": 603, "symmetry": "A", "relative_intensity": 2, "raman_active": true, "kinetic_energy": "O 96%", "motion": "stretches V–O"}, {"frequency_cm-1": 614, "symmetry": "A", "relative_intensity": 1, "raman_active": true, "kinetic_energy": "O 97%", "motion": "stretches V–O"}, {"frequency_cm-1": 637, "symmetry": "A", "relative_intensity": 2, "raman_active": true, "kinetic_energy": "O 98%", "motion": "stretches V–O"}, {"frequency_cm-1": 674, "symmetry": "A", "relative_intensity": 0, "raman_active": true, "kinetic_energy": "O 99%", "motion": "stretches V–O"}]}, "structure": {"cell": {"a": 5.037, "b": 5.049, "c": 5.399, "alpha": 63.01, "beta": 62.3, "gamma": 60.69}, "sites": [["Sc", "1a", 0, 0, 0], ["Al", "1a", 0.5159, 0.5048, 0.4778], ["V", "1a", 0.2099, 0.1982, 0.3827], ["V", "1a", 0.718, 0.703, 0.8681], ["O", "1a", 0.1291, 0.4219, 0.6693], ["O", "1a", 0.3244, 0.9002, 0.1849], ["O", "1a", 0.4289, 0.7839, 0.6702], ["O", "1a", 0.5937, 0.3142, 0.1909], ["O", "1a", 0.7968, 0.1314, 0.6624], ["O", "1a", 0.8997, 0.5985, 0.1836]], "relaxed_in": "r²SCAN+U (U = 1 eV on V)", "starting_structure": "a calculated one from the Alexandria database"}, "ground_state": {"method": "r²SCAN+U", "program": "dft", "energy_above_hull_meV_per_atom": 51, "magnetic_order": "ferromagnetic"}, "notes_on_the_results": {"notes": ["The second strongest line, at 502 cm⁻¹, is 85% as strong as the strongest, so a small error could make them change places.", "The Born charges, as means over directions and each element's atoms, are 3.98 for Sc, 3.20 for Al, 3.47 for V and −2.35 for O. A line's dipole needn't follow from the mean Born charges, since their principal values run from 2.64 to 3.91 for V and from −3.38 to −1.42 for O.", "The remaining notes are on the crystal's structure and ground state.", "The crystal's relaxation began in space group R3 with 10 atoms in the primitive cell, and didn't keep that symmetry."]}, "run_times": {"this_property": ["r²SCAN+U finite-difference Γ-point phonons with their ground state (10 atoms, 6×6×6 k-mesh, spin-polarised): 10 min on 16 vCPUs (AMD EPYC).", "r²SCAN+U single point with Berry-phase polarisation, 61 runs (10 atoms, 448 k-points, spin-polarised): 20 to 98 s each on 16 vCPUs, summing to 52 min.", "HSE06 single point (10 atoms, 100 k-points, spin-polarised): 7.4 min on 16 vCPUs (Intel Xeon).", "HSE06 DFPT permittivity and Born charges with their ground state (10 atoms, 100 k-points, further k-points of its own for the field's response, spin-polarised): 5.9 min on 32 vCPUs (Intel Xeon).", "Together these used 22 vCPU-hours."]}}